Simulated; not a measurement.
{"formula": "K3PaSn2O6", "space_group": "P-3m1", "property": "effective masses", "method": {"name": "r²SCAN without spin–orbit coupling or phonons, as the bare bands' conductivity masses, averaged over each edge's carriers at 300 K", "program": "The DFT code and BoltzTraP2 26.3.1", "known_error": "We have no test on f bands, whose masses depend strongly on the functional."}, "notes": ["A carrier's mass is the harmonic mean over directions.", "The distance to the next band is the least at one k-point, among the states within 0.1 eV of the edge.", "Values are capped at 50 mₑ. A heavier mass is only rough, and the interpolation's noise can make it far too light.", "In reality an actinide's 5f bands are much changed by spin–orbit coupling and by correlation, which are left out, so the figures for any edge that is made of them are only a rough guide.", "The remaining notes are on the crystal's structure and ground state.", "Few compounds of Pa have been made, so a missing competing phase is likelier than usual.", "Where empty 5f levels set the gap, that in r²SCAN can be far narrower than a hybrid functional's, and we haven't tested it against measurement."], "caution": "Some of these results are doubtful; see the notes after them.", "values": {"electron_mass_mₑ": 2.4, "electron_masses_by_direction_mₑ": {"in the ab plane": 1.6, "along c": "over 50"}, "electron_density_of_states_mass_mₑ": 6.4, "effective_density_of_conduction_states_at_300_K_per_cm3": 4e+20, "conduction_bottom_at": "H", "distance_to_the_next_conduction_band_eV": 0.01, "hole_mass_mₑ": 2.0, "hole_masses_by_direction_mₑ": {"in the ab plane": 1.6, "along c": 3.7}, "hole_density_of_states_mass_mₑ": 2.1, "effective_density_of_valence_states_at_300_K_per_cm3": 7.5e+19, "valence_top_at": "Γ", "distance_to_the_next_valence_band_eV": 0.97}, "structure": {"cell": {"a": 6.061, "c": 7.185}, "sites": [["K", "1a", 0, 0, 0], ["K", "2d", "1/3", "2/3", 0.3545], ["Pa", "1b", 0, 0, 0.5], ["Sn", "2d", "1/3", "2/3", 0.8302], ["O", "6i", 0.1681, 0.8319, 0.6773]], "relaxed_in": "r²SCAN", "starting_structure": "a calculated one from the Alexandria database"}, "ground_state": {"method": "r²SCAN", "program": "dft", "energy_above_hull_meV_per_atom": 0, "magnetic_order": "none"}, "notes_on_the_results": {"notes": ["Electrons, whose edge lies at H: 1.60 mₑ in the ab plane and 110 along c, with a harmonic mean of 2.38. Their density-of-states mass, with all bands and valleys, is 6.36 mₑ. At the edge's own wavevector, the next band lies 0.11 eV higher. Among the states within 0.1 eV of the edge, that vertical distance falls to about 0.01 eV.", "HSE06 puts the conduction bottom at K, so the electrons' masses may differ from these.", "With spin–orbit coupling the conduction bottom is at K, so the electrons' masses may differ from these."]}, "run_times": {"this_property": ["r²SCAN single point with band energies, 3 runs (12 atoms, 4×4×4 k-mesh): from 9 s (bands at 1 k-point) to 21 s (bands at 38 k-points) on 4 vCPUs (Intel Xeon), summing to 44 s.", "r²SCAN single point with band energies, 4 runs (12 atoms, 4×4×4 k-mesh): from 5 s (bands at 233 k-points) to 27 s (bands at 320 k-points) on 16 vCPUs, summing to 59 s.", "BoltzTraP2, band interpolation and Boltzmann transport (12 atoms, 4 bands, 520 irreducible k-points): 17 s on 4 vCPUs (AMD EPYC).", "Together these used 20 vCPU-minutes."]}}